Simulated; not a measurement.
{"formula": "Ba2Pt6GaP", "space_group": "R-3m", "property": "plasma frequency and Fermi velocity", "method": {"name": "r²SCAN", "program": "The DFT code and BoltzTraP2 26.3.1", "known_error": "In our tests on 28 metals, its plasma frequencies missed the measured ones by 13% in the median and were mostly too high, most of all in the magnets Fe and FeSn, at 1.7 and 2.6 times the measured."}, "notes": ["BoltzTraP2 interpolated the bands from 2045 irreducible k-points. The sums over the Fermi surface are at 300 K, without spin–orbit coupling. The plasma frequency is Drude's, unscreened. All electrons are taken to have one mean free path λ, which isn't calculated. Correlations that make electrons heavier are left out."], "structure": {"cell": {"a": 6.523, "c": 17.174}, "sites": [["Ba", "6c", 0, 0, 0.2896], ["Pt", "18h", 0.139, 0.861, 0.1164], ["Ga", "3a", 0, 0, 0], ["P", "3b", 0, 0, 0.5]], "relaxed_in": "r²SCAN", "starting_structure": "a calculated one from the Alexandria database"}, "values": {"plasma_frequency_eV": 1.97, "rms_fermi_velocity_1e5_m_per_s": 2.66, "resistivity_times_mean_free_path_1e-16_ohm_m2": 42.1, "lowest_plasma_frequency_eV": 1.03, "highest_plasma_frequency_eV": 2.3, "resistivity_times_mean_free_path_along_best_axis_1e-16_ohm_m2": 31.3, "resistivity_times_mean_free_path_along_worst_axis_1e-16_ohm_m2": 137}, "ground_state": {"method": "r²SCAN", "program": "dft", "energy_above_hull_meV_per_atom": 19, "magnetic_order": "none"}, "notes_on_the_results": {"notes": ["The plasma frequency is 2.30 eV in the ab plane and 1.03 along c, with a root mean square of 1.97. On their own k-mesh, these sums have 0.44 states per eV and atom at the Fermi level.", "The resistivity times λ is 31.3 × 10⁻¹⁶ Ω m² in the ab plane and 137 along c, with a harmonic mean of 42.1."]}, "run_times": {"this_property": ["r²SCAN single point with band energies (10 atoms, 6×6×6 k-mesh, bands at 44 k-points): 21 s on 4 vCPUs (AMD EPYC).", "r²SCAN single point with band energies, 9 runs (10 atoms, 6×6×6 k-mesh): from 12 s (bands at 111 k-points) to 32 s (bands at 1,022 k-points) on 16 vCPUs (AMD EPYC), summing to 3.6 min.", "BoltzTraP2, band interpolation and Boltzmann transport, 5 runs (10 atoms, 5 bands): from 3 s (44 irreducible k-points) to 25 s (2,045 irreducible k-points) on 4 vCPUs (AMD EPYC), summing to 43 s.", "Together these used 62 vCPU-minutes."]}}